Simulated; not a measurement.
{"material": "amorphous Zr₀.₆Y₀.₄O₁.₈ on GaN", "family": "amorphous insulators on GaN and silicon carbide", "design": {"channel": "GaN", "host": "Zr", "guest": "Y", "share": 0.4, "nitrogen": 0}, "what": "one cell of amorphous Zr₀.₆Y₀.₄O₁.₈", "formula": "Y14Zr21O63", "method": "Quenched from the melt with the learned potential PET-MAD, which also gave the vibrations, and relaxed with its cell in r²SCAN (our DFT code). The gap with vibrations is from one snapshot, so its difference from the gap at rest is noisy. A gap is at Γ. It passes over one filled level for every 20 anions, and up to as many empty ones that are spread over fewer than ten atoms. The optical permittivity is from r²SCAN in VASP.", "check_against_measurements": {"summary": "Barriers for holes were compared with 18 photoemission values from three groups, mostly of simple oxides on GaN. A change of insulator within one group's values was 0.63 eV off, against 1.03 eV for predicting no change, but among the metal oxides alone it was hardly better than predicting no change. Barriers for electrons failed the same check (1.6 eV off, no better than no change), and oxynitrides, the interface's own dipole and the other properties are unchecked.", "properties": {"barrier for holes": {"bar": "missed, with an error in a change of 0.63 eV, where 0.5 was allowed and predicting no change gives 1.03", "least_change_taken_as_resolved": "0.65 eV"}}, "failed": {"barrier for electrons": "an error in a change of 1.63 eV, against a bar of 0.50 and 1.60 for predicting no change"}}, "caveats": ["The hybrid's gaps of these glasses can miss those of real films by about 2 eV either way. Silica's is 9.9 eV against a measured 8.9 (Afanas'ev and Stesmans, 2000), and MgO's barriers on GaN are 2.3 eV for holes and 0.1 for electrons, against a measured 1.2 and 2.8 (Supardan and colleagues, 2019)."], "caution": "Some of these results are doubtful; see the notes after them.", "quench_ps": 13.8, "partly_crystallised": false, "density_g_cm3": 4.972, "optical_permittivity_zz": 4.046, "gap_ev": {"r2scan": 4.344, "hse06": 5.405, "dielectric_dependent_pbe0": 6.143, "dielectric_dependent_pbe0_with_vibrations": 5.889}, "cations": {"Y": {"anions_around": 6.571, "median_bond_angstrom": 2.301}, "Zr": {"anions_around": 6.238, "median_bond_angstrom": 2.116}}, "largest_force_left_ev_angstrom": 0.02, "structure_from_learned_potential": {"lattice_angstrom": [[11.234, 0.0, 0.0], [0.0, 11.234, 0.0], [0.0, 0.0, 11.234]], "sites_fractional": [["O", 0.9851, 0.882, 0.6731], ["Zr", 0.3891, 0.564, 0.765], ["O", 0.6881, 0.9713, 0.0135], ["O", 0.5614, 0.8628, 0.1712], ["Zr", 0.5131, 0.1073, 0.7256], ["Zr", 0.9598, 0.7654, 0.5254], ["O", 0.9639, 0.1192, 0.5623], ["Zr", 0.7346, 0.2888, 0.5081], ["O", 0.0839, 0.3294, 0.8522], ["O", 0.0571, 0.6357, 0.6497], ["Y", 0.1929, 0.5647, 0.5184], ["O", 0.0516, 0.2884, 0.0791], ["O", 0.2285, 0.6238, 0.8455], ["O", 0.8422, 0.7032, 0.3376], ["O", 0.0684, 0.0176, 0.0143], ["Y", 0.5835, 0.3271, 0.2393], ["Y", 0.54, 0.841, 0.98], ["Zr", 0.3905, 0.0981, 0.416], ["O", 0.5222, 0.0323, 0.3329], ["Zr", 0.9939, 0.6474, 0.2409], ["O", 0.2004, 0.1989, 0.5626], ["O", 0.4292, 0.2664, 0.3708], ["Zr", 0.5517, 0.5313, 0.0267], ["Y", 0.8678, 0.0412, 0.3818], ["O", 0.0915, 0.8081, 0.2211], ["O", 0.1326, 0.1159, 0.792], ["O", 0.3072, 0.4279, 0.6615], ["O", 0.9601, 0.5235, 0.8903], ["O", 0.6048, 0.232, 0.8563], ["Zr", 0.0513, 0.2747, 0.4637], ["O", 0.2525, 0.9011, 0.7353], ["O", 0.7415, 0.1148, 0.5266], ["Y", 0.885, 0.2993, 0.2003], ["O", 0.2581, 0.4638, 0.0082], ["O", 0.4538, 0.6686, 0.9064], ["O", 0.0039, 0.1684, 0.2991], ["O", 0.3217, 0.6705, 0.6418], ["O", 0.5619, 0.2685, 0.6223], ["O", 0.6954, 0.5064, 0.8796], ["Zr", 0.0852, 0.4521, 0.0012], ["Zr", 0.0133, 0.1688, 0.9295], ["Y", 0.4305, 0.264, 0.9785], ["Y", 0.3774, 0.8368, 0.5604], ["O", 0.8469, 0.2009, 0.0245], ["O", 0.4652, 0.402, 0.1134], ["O", 0.8385, 0.6343, 0.5871], ["Zr", 0.6242, 0.3951, 0.763], ["O", 0.3594, 0.2029, 0.786], ["Zr", 0.1453, 0.7557, 0.7469], ["Zr", 0.6296, 0.0372, 0.1951], ["O", 0.365, 0.5426, 0.4063], ["O", 0.4657, 0.0263, 0.5794], ["O", 0.9485, 0.4894, 0.1515], ["O", 0.331, 0.7988, 0.3587], ["O", 0.019, 0.9239, 0.4212], ["O", 0.6309, 0.419, 0.4252], ["O", 0.7764, 0.9405, 0.2453], ["Zr", 0.7277, 0.1136, 0.9216], ["Y", 0.6895, 0.6221, 0.4685], ["O", 0.1594, 0.7904, 0.5309], ["O", 0.2774, 0.1664, 0.0342], ["O", 0.0322, 0.7818, 0.8818], ["Y", 0.448, 0.3986, 0.5134], ["O", 0.2679, 0.9847, 0.4928], ["O", 0.6787, 0.0259, 0.7542], ["O", 0.113, 0.6324, 0.0824], ["O", 0.6971, 0.4472, 0.1184], ["Y", 0.2675, 0.0164, 0.9053], ["Zr", 0.8333, 0.0106, 0.6526], ["O", 0.5696, 0.1756, 0.0965], ["O", 0.7797, 0.3699, 0.6633], ["O", 0.4629, 0.9967, 0.8737], ["O", 0.8839, 0.0981, 0.8221], ["O", 0.4222, 0.6409, 0.1338], ["Zr", 0.1808, 0.8977, 0.3523], ["O", 0.4757, 0.4343, 0.8773], ["Zr", 0.2044, 0.2831, 0.719], ["O", 0.16, 0.3453, 0.3496], ["Zr", 0.0582, 0.839, 0.0405], ["O", 0.6648, 0.692, 0.0381], ["O", 0.073, 0.3954, 0.6023], ["O", 0.5285, 0.7293, 0.4785], ["O", 0.891, 0.741, 0.1057], ["O", 0.8827, 0.3409, 0.4201], ["Zr", 0.4476, 0.6743, 0.3196], ["Y", 0.9317, 0.4974, 0.6991], ["Zr", 0.7268, 0.7708, 0.2002], ["Y", 0.184, 0.2112, 0.2042], ["O", 0.7309, 0.1915, 0.2825], ["Y", 0.125, 0.0121, 0.6163], ["O", 0.0523, 0.6241, 0.4026], ["O", 0.2593, 0.053, 0.2858], ["O", 0.8137, 0.8866, 0.5252], ["O", 0.5387, 0.518, 0.6574], ["Y", 0.8221, 0.5703, 0.0118], ["O", 0.6242, 0.6434, 0.2811], ["Zr", 0.282, 0.6508, 0.0204], ["O", 0.2457, 0.8345, 0.0066]]}, "structure_after_r2scan": {"lattice_angstrom": [[11.452, -0.312, 0.179], [-0.312, 11.003, 0.218], [0.179, 0.218, 11.064]], "sites_fractional": [["O", 0.0104, 0.8448, 0.6736], ["Zr", 0.3869, 0.5608, 0.7624], ["O", 0.697, 0.958, 0.0297], ["O", 0.5536, 0.8609, 0.1878], ["Zr", 0.5198, 0.1106, 0.7123], ["Zr", 0.9801, 0.7478, 0.5212], ["O", 0.9575, 0.1081, 0.573], ["Zr", 0.734, 0.2884, 0.4955], ["O", 0.1052, 0.329, 0.8563], ["O", 0.0706, 0.6201, 0.645], ["Y", 0.1948, 0.5538, 0.4995], ["O", 0.0639, 0.2865, 0.0844], ["O", 0.2182, 0.585, 0.8673], ["O", 0.8535, 0.7189, 0.3425], ["O", 0.0714, 0.0051, 0.0057], ["Y", 0.5761, 0.3085, 0.2392], ["Y", 0.5358, 0.8403, 0.9882], ["Zr", 0.3654, 0.1239, 0.4185], ["O", 0.5066, 0.0996, 0.3099], ["Zr", 0.9835, 0.6335, 0.2466], ["O", 0.208, 0.1976, 0.5475], ["O", 0.3975, 0.3, 0.3605], ["Zr", 0.5415, 0.5234, 0.0239], ["Y", 0.871, 0.0291, 0.3977], ["O", 0.0813, 0.8049, 0.227], ["O", 0.131, 0.1145, 0.7881], ["O", 0.3153, 0.4289, 0.6476], ["O", 0.9439, 0.4944, 0.8848], ["O", 0.6186, 0.2329, 0.8403], ["Zr", 0.0576, 0.2695, 0.4549], ["O", 0.2429, 0.8956, 0.7325], ["O", 0.734, 0.1088, 0.5457], ["Y", 0.8982, 0.2852, 0.206], ["O", 0.2442, 0.4608, 0.0692], ["O", 0.4441, 0.6672, 0.9045], ["O", 0.9986, 0.163, 0.3151], ["O", 0.3086, 0.6766, 0.6582], ["O", 0.5531, 0.2776, 0.6137], ["O", 0.6789, 0.5149, 0.8769], ["Zr", 0.0806, 0.4553, 0.9959], ["Zr", 0.0203, 0.1651, 0.9375], ["Y", 0.4512, 0.233, 0.9647], ["Y", 0.3625, 0.8415, 0.5519], ["O", 0.8572, 0.1932, 0.029], ["O", 0.4497, 0.3678, 0.1103], ["O", 0.8451, 0.6258, 0.5913], ["Zr", 0.6227, 0.4051, 0.7515], ["O", 0.364, 0.1884, 0.7735], ["Zr", 0.1434, 0.7367, 0.7581], ["Zr", 0.6315, 0.0367, 0.207], ["O", 0.3728, 0.5746, 0.4062], ["O", 0.4549, 0.0334, 0.5713], ["O", 0.934, 0.4814, 0.1435], ["O", 0.3429, 0.8377, 0.328], ["O", 0.025, 0.9227, 0.4318], ["O", 0.6312, 0.399, 0.4048], ["O", 0.7646, 0.9374, 0.267], ["Zr", 0.727, 0.1124, 0.9311], ["Y", 0.7029, 0.7039, 0.4919], ["O", 0.1732, 0.7644, 0.4816], ["O", 0.2828, 0.168, 0.0266], ["O", 0.0253, 0.7472, 0.8914], ["Y", 0.4611, 0.4253, 0.4976], ["O", 0.2544, 0.984, 0.4894], ["O", 0.6691, 0.0117, 0.7703], ["O", 0.1076, 0.6321, 0.0902], ["O", 0.6731, 0.4538, 0.1151], ["Y", 0.2667, 0.0159, 0.8992], ["Zr", 0.8211, 0.0099, 0.6687], ["O", 0.6054, 0.1695, 0.0788], ["O", 0.7707, 0.3696, 0.6561], ["O", 0.464, 0.0103, 0.8946], ["O", 0.8829, 0.0928, 0.8273], ["O", 0.4299, 0.6393, 0.1349], ["Zr", 0.1826, 0.9094, 0.3377], ["O", 0.4656, 0.4235, 0.8721], ["Zr", 0.2097, 0.2798, 0.7108], ["O", 0.1569, 0.3773, 0.3484], ["Zr", 0.0596, 0.8235, 0.0417], ["O", 0.6587, 0.6943, 0.0377], ["O", 0.0788, 0.3768, 0.6066], ["O", 0.5255, 0.773, 0.4776], ["O", 0.8883, 0.7332, 0.1032], ["O", 0.8918, 0.3387, 0.4257], ["Zr", 0.4631, 0.7148, 0.3128], ["Y", 0.9347, 0.4784, 0.6881], ["Zr", 0.7339, 0.7745, 0.1933], ["Y", 0.2499, 0.2886, 0.1861], ["O", 0.7356, 0.1871, 0.2943], ["Y", 0.1167, 0.0076, 0.6192], ["O", 0.0337, 0.5933, 0.4072], ["O", 0.2501, 0.0923, 0.2874], ["O", 0.8097, 0.8718, 0.5476], ["O", 0.5397, 0.5384, 0.6523], ["Y", 0.8145, 0.5681, 0.0026], ["O", 0.6357, 0.6627, 0.3048], ["Zr", 0.2832, 0.6428, 0.0328], ["O", 0.2439, 0.8253, 0.0003]]}, "notes_on_the_results": {"known_limit": "Against 12 measured cases on GaN and SiC, ten of this method's conduction edges were within about 0.8 eV, as often high as low. MgO's was about 3 eV too low, and that of an oxide of Al and Ti 1.5 eV too high. So a change in the barrier for electrons between insulators was no better than predicting none. "}, "run_times": ["r²SCAN and HSE06 on the channel's crystal in our DFT code (4 atoms): 11 s on 16 vCPUs (Intel Xeon).", "melt, quench and vibrations of the glass with PET-MAD, 6 runs (98 atoms): 1,517 to 1,562 s each on 4 vCPUs (AMD EPYC).", "r²SCAN relaxation of the glass in our DFT code, 6 runs (98 atoms): 111 to 409 s each on 16 vCPUs (AMD EPYC).", "levels of the glass in our DFT code, once with HSE06 and twice with dielectric-dependent PBE0, 6 runs (98 atoms): 197 to 481 s each on 16 vCPUs (AMD EPYC, Intel Xeon).", "melt and quench of the insulator on the channel with PET-MAD, 10 runs (275 atoms): 709 to 1,829 s each on 16 vCPUs (AMD EPYC, Intel Xeon).", "r²SCAN relaxation of the stack in our DFT code, 10 runs (365 atoms): 313 to 678 s each on 16 vCPUs (AMD EPYC, Intel Xeon)."]}